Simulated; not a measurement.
{"formula": "Ba2LaNbO6", "space_group": "Pn-3", "property": "spin–orbit splittings at the band edges", "method": {"name": "r²SCAN with spin–orbit coupling", "program": "dft", "known_error": "In our tests on 11 semiconductors with no atom heavier than tellurium, r²SCAN's split-off energies were typically 5% under the measured ones (in Carrier and Wei, arXiv:cond-mat/0403409), while its gaps are usually too narrow, and its spin splittings have had only one test against measurement (Sakano et al., arXiv:1205.3005)."}, "notes": ["The bands, and so the gap, were made self-consistent with spin–orbit coupling, with no atom moved.", "The crystal has an inversion, which with time reversal keeps every level twofold, so no band's spins are split.", "Coordinates of k are in the reciprocal axes of the conventional cell.", "The remaining notes are on the crystal's structure and ground state.", "In a wide-gap oxide of Ti, V, Nb, Ta, Mo or W, the gap in r²SCAN is typically 0 to 15% below the measured edge of absorption, by our tests."], "caution": "The crystal's structure or ground state is in some doubt; see the notes after the results.", "structure": {"origin_choice": 2, "cell": {"a": 8.67}, "sites": [["Ba", "2a", 0.25, 0.25, 0.25], ["Ba", "6d", 0.25, 0.75, 0.75], ["La", "4b", 0, 0, 0], ["Nb", "4c", 0.5, 0.5, 0.5], ["O", "24h", 0.0238, 0.527, 0.772]], "relaxed_in": "r²SCAN", "starting_structure": "a calculated one from the Materials Project"}, "values": {"r²SCAN_gap_without_the_coupling_eV": 3.6, "r²SCAN_gap_with_the_coupling_eV": 3.6, "valence_top_at": "near k = (0.08, 0.08, 0)", "conduction_bottom_at": "Γ", "valence_spin_splitting_meV": 0, "valence_spin_splitting_coefficient_α_eV_Å": 0, "conduction_spin_splitting_meV": 0, "conduction_spin_splitting_coefficient_α_eV_Å": 0}, "ground_state": {"method": "r²SCAN", "program": "dft", "energy_above_hull_meV_per_atom": 12, "magnetic_order": "none"}, "notes_on_the_results": {"notes": ["Without the coupling, the valence edge at Γ is a threefold level. With it, the second pair of levels there lies under 1 meV lower than the first, and the third 6.2 meV lower. The closest fit to one threefold level has a split-off energy of 6.2 meV. That doesn't count as a value, since without the coupling another level lies only 146 meV beyond it, and may be among those pairs.", "Without the coupling, the conduction edge isn't a threefold level that lies clear of the other bands, so it gets no split-off energy.", "The remaining notes are on the crystal's structure and ground state.", "The crystal lies 12 meV per atom above another structure of this formula, a measured one (COD 1528503) in space group C2/m."]}, "run_times": {"this_property": ["r²SCAN+SOC single point with band energies (40 atoms, 3×3×3 k-mesh, with a search for the band edges over many further k-points): 31 s on 16 vCPUs (Intel Xeon)."]}}